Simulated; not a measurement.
{"what": "the O 1s, Ga 2p and Al 2p XPS lines at a defect", "defect": "a dangling bond on N, backed by two Ga and one Al", "passivant": "O in place of the N", "place": "1.1 Å into the Al₀.₂₅Ga₀.₇₅N from interface 2, the N face, (000-1), of Al₀.₂₅Ga₀.₇₅N under SiO₂", "stack": "SiO₂ on the polar faces of Al₀.₂₅Ga₀.₇₅N", "series": ["XPS lines: O in place of the N on the dangling bonds in a stack of SiO₂ on the polar faces of Al₀.₂₅Ga₀.₇₅N"], "model": "The clean cell has 266 atoms and is 11.5 × 11.5 Å in the plane. It repeats 12 Å of Al₀.₂₅Ga₀.₇₅N and 13 Å of amorphous SiO₂, with no vacuum. In the plane the Al₀.₂₅Ga₀.₇₅N has r²SCAN's lattice constant of GaN (a = 3.184 Å). About a quarter of each plane's cations are Al, at random, but its band edges are an ordered alloy's. The film is one small, fully bonded network of about 2.3 g/cm³, which stands in for the glass. Interface 1 has nine Ga–O and three Al–O bonds to the film. Interface 2 has seven N–Si and four N–Ga bonds to the film, with four Ga atoms in the film beside it. Both faces' bonding was chosen by counting electrons, to fill every bond and to offset the crystal's polarisation. The cell has one threefold Al atom and three threefold O atoms. The cell began with the bonds of a model of SiO₂ on the polar faces of GaN. That is one of 48 networks that were annealed by switching bonds under a model of springs, with six H atoms on chosen sorts of site. The learned potential PET-MAD relaxed the lowest, and r²SCAN chose among eight for a low energy, a clean gap, a small field in the channel and a usual density. The cell was aged until 47 anneals and pushes with PET-MAD proposed nothing that r²SCAN put 0.01 eV lower. r²SCAN then relaxed its atoms and its period. A real interface has many local structures, and this is only one.", "method": "XPS binding energies by ΔSCF in VASP 6.6.1, with plane waves to 420 eV and PAW potentials, in the screened hybrid HSE06, the meta-GGA r²SCAN and the GGA PBEsol, each self-consistent. A binding energy is the total energy with one core electron taken from one atom, less the ground state's, with the atoms held. The valence electrons relax about the hole. The hole is spherical and has no spin, and the other core electrons are frozen, so there are no multiplets, spin–orbit splittings, satellites or widths. The structures were relaxed beforehand in our DFT code's HSE06. The runs have the one k-point (¼, ¼, ¼). The electron leaves the cell, and the hole's periodic images are removed by this study's own solution of Komsa and Pasquarello's model, with the layers' calculated optical permittivities. That leaves a lone hole at its nearest interface, with the thick layer on each side going on for ever, and with any layer of under 8.5 Å between them as it is. No layer has free carriers. The defect has the lowest form that a search found near its site, from starts that were built by rule or proposed by learned potentials. It's named as it was built, and its bonds show what it became. Only a few of the added and near atoms have a hole. Most near ones were picked for a bond to an added atom or for the largest change of their potential in our DFT code, so they aren't typical. Each charge has the spin that a search for lower electronic states found in our DFT code, and keeps it with the hole. Of the charges that stayed at the defect, those given are up to three that HSE06 has lowest as the Fermi level crosses the gap of Al₀.₂₅Ga₀.₇₅N, with the one at its top, and the neutral one of a bare O vacancy. None under −4 was tried, and those over +4 only for some impurities and added protons. The defect's own images are removed by that model too, with static permittivities, and its cell is lined up with the clean stack at the far atoms. The PAW files are Al_GW, Ga_d, H, N, O and Si_GW. VASP's warning from BRMIX comes once, as a charged cell's run starts from neutral atoms' densities, and is harmless there. Where mixing didn't settle, a run went on by direct minimisation, and any error from FEXCP is that first try's.", "known_errors": "Against measurements, this study's HSE06 values (r²SCAN's at metals) were off on average by 0.32 eV (28.4%) in 55 shifts of atoms at interfaces or defects (with the right sign in 50 of the 51 of 0.3 eV or more), 0.33 eV (12.1%) in 16 shifts between layers (with the right sign in 16 of the 16 of 0.3 eV or more) and 0.42 eV (42% of a typical shift of 1 eV) in 38 lines counted from another element's or from a metal's Fermi level. Our marks are 25% with nine right signs in ten for each of the first two groups, and 0.5 eV for the third. By those, the first misses. Without GeO₂'s values, whose miss led us to change Ge's PAW file, the first group was 0.29 eV (26.6%) off, and the first misses. 49 more measured values have no calculated one. A measured peak's assignment to a bonding is itself often inferred, and some were measured on another shell, as Ga's and Ge's 3d. Of the shifts in the first two groups, O's 12 were 0.50 eV (32.1%) off; Ga's 6 were 0.39 eV (55%) off, too small. As a test of the frozen core, HSE06's shifts between gas molecules were set against all-electron ΔSCF in PySCF: O 1s was, on average over 15 shifts, 0.02 eV (1%) off; Ga 2p was, on average over 2 shifts, 0.08 eV (5%) too large; Al 2p was, on average over 2 shifts, 0.15 eV (12%) off. In r²SCAN, a cell of twice the area moved six shifts in three clean stacks by up to 0.04 eV (4% of a shift of 1 eV), and a 4 × 4 mesh of k-points by up to 0.01. A shift between two layers includes this model's interface dipole. Its error can only be judged from the band offsets, which have the functional's own error too. In our DFT code's HSE06 its barrier for holes from Al₀.₂₅Ga₀.₇₅N into amorphous SiO₂, at its (0001) face, is 2.27 eV (70%) under one laboratory's measurement. Over this study's defects the size checks average 0.02, 0.03 and 0.07 eV at charges 0, ±1 and ±2 (about 9, 3 and 6% of the initial-state changes), though far-reaching forms have none. At ±3 and ±4, where few have one, the correction for the defect's images averages 0.4 eV (25%). No higher charge has one, so those are the least sure. ", "conventions": "A shift is positive where the binding energy is higher, and counts from a layer's mean line in the clean stack: O 1s from that of the amorphous SiO₂ and Ga 2p and Al 2p from that of the Al₀.₂₅Ga₀.₇₅N. A mean line is that of the layer's regular inner atoms, with their mean initial state and the mean screening of up to three of them. A shift's initial-state part is that of the core's Kohn–Sham level in the ground state, and its final-state part is the rest, which comes from how the hole is screened. Each binding energy is calculated as a difference from the same line in a gas, and put on an absolute scale by the measured O 1s at 539.9 eV in H₂O (as given in Huang, J. Chem. Theory Comput., 20, 7990, 2024) and Al 2p at 79.33 eV in Al(C₅H₇O₂)₃ (as given in Schaaf, Lawrence Berkeley Laboratory preprint LBL-4176, 1975, on an old scale that is probably about 0.2 eV low). A shift uses no measured value. The valence edge of Al₀.₂₅Ga₀.₇₅N is its bulk's, at the layer's middle in the clean stack, in each functional's own bands, and a crystal's includes spin–orbit coupling. Its distance from this cell's last filled level is our DFT code's, with r²SCAN's for PBEsol. A measurement from the Fermi level is higher by that level's height over the edge. An IAO charge is an atom's charge in our DFT code's intrinsic atomic orbitals, in HSE06, without the hole. Atoms keep their numbers in the clean stack. A depth counts from the plane that divides two layers, which an interface's own atoms can lie on either side of. Interface 1 is the metal face, (0001), of Al₀.₂₅Ga₀.₇₅N under SiO₂. Interface 2 is the N face, (000-1), of Al₀.₂₅Ga₀.₇₅N under SiO₂. Added atoms follow the last. A change is an atom's binding energy with the defect, less its own in the clean stack. Places in Å count from the defect's centre, with z across the layers.", "mean_lines_of_the_clean_stack": [{"line": "Al 2p", "layer": "Al₀.₂₅Ga₀.₇₅N", "inner_atoms": 12, "of_which_a_hole_counts_in_the_mean": 1, "shift_eV": "the zero", "Al 2p binding energy from the valence edge of Al₀.₂₅Ga₀.₇₅N, eV": {"HSE06": 71.51, "r²SCAN": 72.07, "PBEsol": 72.4}, "standard_deviation_of_their_initial_state_shifts_in_PBEsol_eV": 0.14, "slope_of_the_layer's_initial_state_shifts_along_z_in_PBEsol_eV_per_nm": -0.15, "part of the line that is screening by the other layers, in the continuum model, eV": 0.05}, {"line": "Ga 2p", "layer": "Al₀.₂₅Ga₀.₇₅N", "inner_atoms": 33, "of_which_a_hole_counts_in_the_mean": 1, "shift_eV": "the zero", "Ga 2p binding energy from the valence edge of Al₀.₂₅Ga₀.₇₅N, less that of gaseous GaCl₃ from the vacuum, eV": {"HSE06": -11.26, "r²SCAN": -10.67, "PBEsol": -10.31}, "standard_deviation_of_their_initial_state_shifts_in_PBEsol_eV": 0.1, "slope_of_the_layer's_initial_state_shifts_along_z_in_PBEsol_eV_per_nm": -0.15, "part of the line that is screening by the other layers, in the continuum model, eV": 0.05}, {"line": "O 1s", "layer": "amorphous SiO₂", "inner_atoms": 37, "of_which_a_hole_counts_in_the_mean": 3, "shift_eV": "the zero", "O 1s binding energy from the valence edge of Al₀.₂₅Ga₀.₇₅N, eV": {"HSE06": 529.44, "r²SCAN": 530.07, "PBEsol": 530.38}, "standard_deviation_of_their_initial_state_shifts_in_PBEsol_eV": 0.17, "slope_of_the_layer's_initial_state_shifts_along_z_in_PBEsol_eV_per_nm": 0.0, "part of the line that is screening by the other layers, in the continuum model, eV": -0.11}], "the_same_atoms_in_the_clean_stack": [{"atom": "Ga18", "place": "1.4 Å into the Al₀.₂₅Ga₀.₇₅N from interface 2", "bonds_angstrom": {"N4": 1.916, "N33": 1.933, "N2": 1.934, "N5": 1.947}, "iao_charge": 0.89, "Ga 2p shift, eV": {"HSE06": 0.32, "r²SCAN": 0.32, "PBEsol": 0.31}, "parts_of_PBEsol's_shift_eV": {"initial_state": 0.15, "final_state": 0.16}}, {"atom": "Al16", "place": "1.5 Å into the Al₀.₂₅Ga₀.₇₅N from interface 2", "bonds_angstrom": {"N9": 1.854, "N31": 1.862, "N1": 1.884, "N2": 1.893}, "iao_charge": 1.1, "Al 2p shift, eV": {"HSE06": -0.07, "r²SCAN": -0.07, "PBEsol": -0.06}, "parts_of_PBEsol's_shift_eV": {"initial_state": -0.23, "final_state": 0.17}}, {"atom": "O167", "place": "1.4 Å into the amorphous SiO₂ from interface 2", "bonds_angstrom": {"Si205": 1.586, "Ga165": 1.807}, "bond_angles_degrees": [124], "iao_charge": -0.87, "O 1s shift, eV": {"HSE06": -0.77, "r²SCAN": -0.79, "PBEsol": -0.71}, "parts_of_PBEsol's_shift_eV": {"initial_state": 0.04, "final_state": -0.75}}], "with_the_defect": [{"charge": "0", "net_spin_moment_mu_B": 0, "Fermi levels at which our DFT code's HSE06 has it lowest of the charges that stayed at the defect, in eV over the valence edge of Al₀.₂₅Ga₀.₇₅N where that layer comes nearest, in a gap of 3.72 eV": [0.0, 3.72], "place": "1.1 Å into the Al₀.₂₅Ga₀.₇₅N from interface 2", "new_bonds_angstrom": {"Al16–O267": 1.8, "Ga18–O267": 1.9, "Ga28–O267": 1.92}, "atoms_with_a_hole": [{"atom": "O267", "which": "added", "place": "1.1 Å into the Al₀.₂₅Ga₀.₇₅N from interface 2", "bonds_angstrom": {"Al16": 1.8, "Ga18": 1.899, "Ga28": 1.917}, "bond_angles_degrees": [114, 116, 118], "iao_charge": -0.78, "O 1s shift, eV": {"HSE06": -0.19, "r²SCAN": -0.23, "PBEsol": -0.22}, "parts_of_PBEsol's_shift_eV": {"initial_state": 1.11, "final_state": -1.33}}, {"atom": "Ga18", "which": "bonded to the added O", "place": "1.4 Å into the Al₀.₂₅Ga₀.₇₅N from interface 2", "bonds_angstrom": {"O267": 1.899, "N4": 1.905, "N33": 1.93, "N5": 1.935}, "iao_charge": 0.95, "Ga 2p shift, eV": {"HSE06": 0.6, "r²SCAN": 0.58, "PBEsol": 0.56}, "parts_of_PBEsol's_shift_eV": {"initial_state": 0.29, "final_state": 0.27}, "change_eV": {"HSE06": 0.28, "r²SCAN": 0.27, "PBEsol": 0.25}, "parts_of_PBEsol's_change_eV": {"initial_state": 0.13, "final_state": 0.12}}, {"atom": "Al16", "which": "bonded to the added O", "place": "1.5 Å into the Al₀.₂₅Ga₀.₇₅N from interface 2", "bonds_angstrom": {"O267": 1.8, "N9": 1.852, "N31": 1.864, "N1": 1.88}, "iao_charge": 1.15, "Al 2p shift, eV": {"HSE06": 0.16, "r²SCAN": 0.15, "PBEsol": 0.14}, "parts_of_PBEsol's_shift_eV": {"initial_state": -0.07, "final_state": 0.21}, "change_eV": {"HSE06": 0.23, "r²SCAN": 0.22, "PBEsol": 0.21}, "parts_of_PBEsol's_change_eV": {"initial_state": 0.16, "final_state": 0.05}}, {"atom": "O167", "which": "3.1 Å from the defect's centre", "place": "1.4 Å into the amorphous SiO₂ from interface 2", "bonds_angstrom": {"Si205": 1.58, "Ga165": 1.797}, "bond_angles_degrees": [124], "iao_charge": -0.86, "O 1s shift, eV": {"HSE06": -0.86, "r²SCAN": -0.89, "PBEsol": -0.82}, "parts_of_PBEsol's_shift_eV": {"initial_state": -0.11, "final_state": -0.71}, "change_eV": {"HSE06": -0.1, "r²SCAN": -0.1, "PBEsol": -0.11}, "parts_of_PBEsol's_change_eV": {"initial_state": -0.15, "final_state": 0.04}}], "near_atoms_angstrom": {"O267": [0.0, 0.0, 0.0], "Al16": [-0.43, -1.7, 0.42], "Ga18": [1.76, 0.59, 0.39], "Ga28": [-1.36, 1.32, 0.31], "Ga47": [0.0, 0.06, 2.89], "N31": [-0.4, -1.74, 2.29], "N43": [-1.34, 1.32, 2.25], "N33": [1.79, 0.62, 2.32], "N1": [0.85, -2.94, -0.17], "N9": [-2.12, -2.23, -0.11], "O167": [-0.35, -1.89, -2.48], "N4": [3.09, -0.69, -0.1], "N3": [-0.85, 3.04, -0.34], "N10": [-3.09, 0.77, -0.36], "N5": [2.25, 2.32, -0.34], "O162": [0.87, 1.96, -2.68], "H176": [3.18, -0.65, -1.11]}, "PBEsol's initial-state changes of the near atoms' lines, with no hole, eV": {"Al16 2p": 0.16, "Ga18 2p": 0.13, "Ga28 2p": 0.14, "Ga47 2p": -0.01, "N31 1s": -0.06, "N43 1s": -0.01, "N33 1s": 0.0, "N1 1s": 0.03, "N9 1s": 0.04, "O167 1s": -0.15, "N4 1s": 0.11, "N3 1s": 0.1, "N10 1s": 0.1, "N5 1s": 0.13, "O162 1s": -0.09}}], "agreement_of_the_functionals_on_the_changes": {"margin": 0.1, "all methods": {"on_each_atom's_sign": {"agree": 2, "disagree": 0, "too_close_to_tell": 1}, "on_each_pair's_order": {"agree": 2, "disagree": 0, "too_close_to_tell": 1}}, "r²SCAN against HSE06": {"on_each_atom's_sign": {"agree": 2, "disagree": 0, "too_close_to_tell": 1}, "on_each_pair's_order": {"agree": 2, "disagree": 0, "too_close_to_tell": 1}, "mean_difference": -0.00667, "mean_absolute_difference_as_percent_of_the_mean_size": 3.3, "mean_absolute_difference_in_changes_between_atoms_as_percent_of_their_mean_size": 2.6}, "PBEsol against HSE06": {"on_each_atom's_sign": {"agree": 2, "disagree": 0, "too_close_to_tell": 1}, "on_each_pair's_order": {"agree": 2, "disagree": 0, "too_close_to_tell": 1}, "mean_difference": -0.02, "mean_absolute_difference_as_percent_of_the_mean_size": 9.8, "mean_absolute_difference_in_changes_between_atoms_as_percent_of_their_mean_size": 5.3}}, "median minutes for one hole on 32 CPUs, with each functional starting from the last one's orbitals": {"PBEsol": 4.8, "r²SCAN": 5.1, "HSE06": 43.2}, "run_times": ["single points of the ground state in VASP, in PBEsol, then r²SCAN, then HSE06, 2 runs (265 to 266 atoms): 3,289 to 5,075 s each on 32 vCPUs (AMD EPYC, Intel Xeon).", "single points with a core hole in VASP, in PBEsol, then r²SCAN, then HSE06, 12 runs (265 to 266 atoms): 2,367 to 4,594 s each on 32 vCPUs (AMD EPYC, Intel Xeon)."]}